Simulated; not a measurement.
{"property": "charge levels of a point defect", "host": "quartz-type GeO₂", "formula": "GeO2", "space_group": "P3_121", "defect": "Al on a site of Ge", "symbol": "Al_Ge", "method": "The defects' values and the gaps are calculated by DFT, and not measured. The main ones are the hybrid HSE06's, with PBE0's and r²SCAN's beside them where those were obtained. The program is the DFT code, a plane-wave PAW code, at 420 eV, with one mean-value k-point in each supercell. In every functional the cell is held at r²SCAN's lattice, and the host's sites and the distances between them are r²SCAN's. At each charge r²SCAN relaxed many starts in the small cell (sites, bonds made or broken, spins and random moves), and the best of those in the main cell. HSE06 then relaxed the best few at the charges that might be stable, with further starts where a carrier might settle on one atom. PBE0, whose gap is wider, relaxed HSE06's lowest states again. Charged cells have Kumagai and Oba's correction (Phys. Rev. B 89, 195205), by our own code, with the static permittivity. Band edges are the perfect crystal's in the same functional, a hybrid's from a coarse mesh plus r²SCAN's change to a fine one, and they aren't shifted to the measured gap. As a check of the size, r²SCAN's lowest structures were relaxed again in the large cell. There is no spin–orbit coupling, dispersion term or vibrational energy. Each run's spin is collinear and fixed. Open shells with no net spin were tried only on dangling bonds in a covalent crystal, or where some moments had turned over by themselves. Holes on separate anions were mostly tried only with parallel spins, so their net spin is undecided.", "known_error": "Against 60 measured levels of pairs, most of them in Si and none a deep one in an oxide, this method's HSE06 missed by 0.09 eV on average and by at most 0.42, so close levels or spins may be in the wrong order, and 14 of the 60 came out metastable or at or beyond a band's edge. Against 18 measured binding energies HSE06 missed by 0.21 eV on average and by at most 0.74, nearly always binding too strongly. Other functionals' values weren't checked against measurements. Levels in wide-gap oxides and nitrides are probably less sure, since they move with the share of exact exchange. The large cell moved about 95% of r²SCAN's levels and bindings by 0.09 eV or less, though it tends to move a layered host's further. Searching 61 defects again, with three times the random moves, found a lower state in HSE06 for 5 of them, by 0.2 to 0.5 eV, and at 7 of 183 stable charges.", "definitions": "Each charge has the lowest sites, shape and spin that were found for it, so a level may join states on unlike sites. Levels are thermodynamic. Stable charges, structures and unlabelled values are HSE06's. A level at or just beyond an edge is of a localised state, and may lie inside the real gap, above all where HSE06's is too narrow. Another functional's values are for the same charges, from its own valence band, and may lie outside its own gap. They're left out where no such state was obtained in it, or its lowest isn't counted. A state isn't counted if a carrier has over 30% of its weight spread on the far half of the atoms, so shallow, hydrogen-like levels are missing, and such a donor or acceptor shows as charged across the gap. Nor is one in which the host breaks down at an extreme charge, by joining its anions with more holes than the parts bring or by further atoms leaving their sites, though most that have a milder charge's shape do count, as do most pairs with v_O at +2. Such states weren't searched in full. A state's energy is its cell's less the perfect cell's, with its electrons exchanged at the valence band's top and no reservoir for its atoms. Its nearest atoms are in Å from its middle. An atom's moment is the spin in its share of the cell, which can be a neighbour's dangling bond's. A small v is a vacancy.", "band_gap_eV": {"HSE06": 5.47, "PBE0": 6.21, "r2SCAN": 4.22}, "stable_charges_in_HSE06": [1, 0, -1], "charge_transition_levels": [{"transition": "(+1/0)", "above_valence_band_eV": {"HSE06": 0.51, "PBE0": 0.91, "r2SCAN": -0.09, "r2SCAN_in_the_large_cell": -0.08}, "below_conduction_band_in_HSE06_eV": 4.95}, {"transition": "(0/-1)", "above_valence_band_eV": {"HSE06": 1.45, "PBE0": 1.84, "r2SCAN": 0.84, "r2SCAN_in_the_large_cell": 0.84}, "below_conduction_band_in_HSE06_eV": 4.02}], "states": [{"method": "HSE06", "charge": 1, "stable_for_fermi_levels_eV": [0.0, 0.51], "net_spin_μB": 2, "structure": "One Al lies on a 4-fold site of Ge, with 4 O at 1.68 to 1.84 Å. Its largest moments, in μB, are 0.87 on O and 0.87 on O.", "energy_eV": {"HSE06": 3757.012}, "of_which_Kumagai_Oba_correction_eV": 0.196, "nearest_atoms": ["Al 0.00 0.00 0.00", "O -0.81 -0.41 -1.42", "O 0.05 -0.90 1.42", "O 1.68 0.39 -0.64", "O -0.50 1.65 0.66"], "next_state_found": {"method": "HSE06", "higher_by_eV": {"HSE06": 0.07}, "net_spin_μB": 2, "structure": "One Al lies on a 4-fold site of Ge, with 4 O at 1.68 to 1.85 Å. Its largest moments, in μB, are 0.88 on O, 0.81 on O and 0.12 on O."}}, {"method": "HSE06", "charge": 0, "stable_for_fermi_levels_eV": [0.51, 1.45], "net_spin_μB": 1, "structure": "One Al lies on a 4-fold site of Ge, with 4 O at 1.70 to 1.87 Å. Its largest moments, in μB, are 0.81 on O and 0.12 on O.", "energy_eV": {"HSE06": 3757.526}, "of_which_Kumagai_Oba_correction_eV": 0, "nearest_atoms": ["Al 0.00 0.00 0.00", "O 1.53 0.16 -0.74", "O -0.74 1.47 0.46", "O -0.27 -1.24 1.17", "O -1.00 -0.79 -1.38"], "next_state_found": {"method": "HSE06", "higher_by_eV": {"HSE06": 0.02}, "net_spin_μB": 1, "structure": "One Al lies on a 4-fold site of Ge, with 4 O at 1.70 to 1.79 Å. Its largest moments, in μB, are 0.48 on O and 0.45 on O."}}, {"method": "HSE06", "charge": -1, "stable_for_fermi_levels_eV": [1.45, 5.47], "net_spin_μB": 0, "structure": "One Al lies on a 4-fold site of Ge, with 4 O at 1.74 to 1.75 Å.", "energy_eV": {"HSE06": 3758.976}, "of_which_Kumagai_Oba_correction_eV": 0.339, "nearest_atoms": ["Al 0.00 0.00 0.00", "O -0.64 1.54 0.51", "O 1.65 0.21 -0.51", "O -0.85 -0.67 -1.38", "O -0.16 -1.06 1.38"]}], "search": {"charges_tried": [-3, -2, -1, 0, 1, 2], "r2SCAN_relaxations_in_the_small_cell": 298, "r2SCAN_relaxations_in_the_main_cell": 24, "HSE06_relaxations": 20}, "host_crystal": {"lattice": "relaxed in r²SCAN", "primitive_cell_Å": ["4.9865 0.0000 0.0000", "-2.4932 4.3184 0.0000", "0.0000 0.0000 5.6772"], "atoms_Å": ["Ge 2.2495 0.0000 1.8924", "Ge -1.1247 1.9481 3.7848", "Ge 1.3685 2.3703 0.0000", "O -1.2737 3.0090 2.4028", "O 0.5242 1.7109 4.2952", "O 0.7495 3.9169 0.5104", "O 3.2427 0.4015 3.2744", "O 1.2196 1.3094 1.3820", "O 3.0174 2.6075 5.1668"], "static_permittivity_in_r2SCAN_xx_yy_zz": [5.9, 5.9, 6.0], "supercells": {"small": {"atoms": 72, "nearest_image_Å": 10.3}, "main": {"atoms": 126, "nearest_image_Å": 12.4, "matrix": [[0, 1, -2], [2, -1, 0], [-3, -2, 0]], "k_point": [0.23, 0.353, -0.208]}, "large": {"atoms": 270, "nearest_image_Å": 16}}}, "notes_on_the_results": {"notes_with_values_in_HSE06_unless_they_name_another_method": ["In HSE06 the host traps a hole by itself, 0.03 eV from the band's edge, so a further one that a defect holds no more than 0.05 eV deeper isn't counted."]}, "run_times": ["search of many r²SCAN relaxations, four at a time, in the small cell, 6 runs (72 atoms): 602 to 1,147 s each on 16 vCPUs (AMD EPYC).", "r²SCAN relaxation, in the main cell, 25 runs: 32 to 238 s each on 8 vCPUs (AMD EPYC).", "HSE06 band edges, in the primitive cell (9 atoms): 16 s on 32 vCPUs (AMD EPYC).", "r²SCAN band edges, in the primitive cell, 2 runs (9 atoms): 5 to 15 s each on 32 vCPUs (AMD EPYC).", "HSE06 relaxation, in the main cell, 21 runs: 5 to 25 s each on one H100.", "r²SCAN relaxation, in the large cell, 4 runs: 4 to 10 s each on one H100.", "PBE0 relaxation, in the main cell, 5 runs: 5 to 12 s each on one H100.", "PBE0 band edges, in the primitive cell (9 atoms): 15 s on 32 vCPUs (AMD EPYC)."]}